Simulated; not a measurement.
{"formula": "Zr2Co2Zn", "space_group": "Immm", "property": "magnetic ground state among collinear orders", "method": {"name": "r²SCAN", "program": "dft", "known_error": "On metals of V to Ni other than oxides and halides in our tests, it told rightly whether a magnet has a net moment or is an antiferromagnet in 82 of 96, made strong magnets' net moments 14% too large on average, and gave moments to 13 of 22 that have no magnetic order. Its competing phases and elements may have used one too. Put on one zero, their energies agreed within 0.13 meV per atom in nine of ten, but about one magnetic run in fifty ended in another state."}, "notes": ["The moments are spins alone, and a site's is that within a sphere whose radius is about 0.4 of its atom's shortest bond.", "r²SCAN puts the magnetic metals Cr, Fe and Co too low in energy beside many of their compounds, so one that has been made can seem unstable, most of all where that element is among its competing phases.", "Plain r²SCAN's moments in the antiferromagnetic metals that we tested were about right where the measured ones are large, but 1 to 2 μB too high where those are about 2 μB or less. Plain r²SCAN also gives moments, small or large, to many metals that have no magnetic order."], "caution": "Some of these results are doubtful; see the notes after them.", "structure": {"cell": {"a": 4.124, "b": 5.141, "c": 7.472}, "sites": [["Zr", "4i", 0, 0, 0.2911], ["Co", "4g", 0, 0.282, 0], ["Zn", "2b", 0, 0.5, 0.5]], "relaxed_in": "r²SCAN", "starting_structure": "a calculated one from the Open Quantum Materials Database"}, "values": {"magnetic_order": "antiferromagnetic", "kind_of_order_is_decided_in_this_method": true, "net_moment_μB_per_formula_unit": 0.0, "site_moments_μB": {"Zr": [0.04, -0.04], "Co": [0.93, -0.93]}, "list_of_orders": [{"order": "the ground state's order (spins opposed in none of the Co–Co pairs at 2.89 Å, none at 4.14 Å and all at 4.28 Å)", "energy_meV_per_magnetic_atom": -5.8}, {"order": "spins opposed in none of the Co–Co pairs at 2.89 Å, none at 4.14 Å and half at 4.28 Å", "energy_meV_per_magnetic_atom": -5.0}, {"order": "spins opposed in all of the Co–Co pairs at 2.89 Å, none at 4.14 Å and half at 4.28 Å", "energy_meV_per_magnetic_atom": -0.1}, {"order": "parallel spins", "energy_meV_per_magnetic_atom": 0}]}, "ground_state": {"method": "r²SCAN", "program": "dft", "energy_above_hull_meV_per_atom": 40}, "notes_on_the_results": {"notes": ["By their coarse meshes of k-points, the list's energies can be several meV off.", "Spins are parallel out to 4.12 Å, and opposed in all of the Co–Co pairs at 4.28 Å and in none at 4.69 Å. The spins form alternating (001) layers, 3.7 Å apart.", "This is the lowest state found from 12 collinear starts. The list's distances and energies, per Co, are from rougher runs with fewer k-points, on the structure relaxed from parallel spins. With the two compared states relaxed and with the full k-points, this state lies 6.5 meV per Co below parallel spins. The list leaves out further states, from +6.5 up."]}}